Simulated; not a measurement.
{"formula": "BaO3", "space_group": "Aea2", "property": "large polarons", "method": {"name": "r²SCAN, by Fröhlich's model and Feynman's solution of it, from the band masses, the Born charges and the vibrations at Γ", "program": "dft", "known_error": "In our tests on six simple semiconductors and halides, the electrons' coupling lay within 20% of the value that follows from measurements in five (listed by Devreese, arXiv:cond-mat/0004497) and was half of it in CuCl (whose measured phonon we took from memory), and holes, edges of d or f bands and compounds of Pb, Bi or Po weren't tested."}, "notes": ["Masses are in electron masses, at the polar phonons' energy from each band edge, and α is the Fröhlich coupling. The model leaves out short-range forces, which can trap a carrier whatever its α.", "Here k is in the reciprocal vectors of the cell that is given.", "The remaining notes are on the crystal's structure and ground state.", "The gap in r²SCAN is typically 20 to 30% too narrow, by our tests."], "caution": "Some of these results are doubtful; see the notes after them.", "values": {"electron_frohlich_coupling": 5.95, "electron_polaron_binding_meV": null, "electron_polaron_mass_m_e": null, "hole_frohlich_coupling": 8.27, "hole_polaron_binding_meV": null, "hole_polaron_mass_m_e": null, "mean_longitudinal_polar_phonon_meV": 30}, "structure": {"cell": {"a": 5.863, "b": 7.225, "c": 6.33}, "sites": [["Ba", "4a", 0, 0, 0], ["O", "4a", 0, 0, 0.4721], ["O", "8b", 0.093, 0.1436, 0.6061]], "relaxed_in": "r²SCAN", "starting_structure": "a calculated one from the Open Quantum Materials Database"}, "ground_state": {"method": "r²SCAN", "program": "dft", "energy_above_hull_meV_per_atom": 103, "magnetic_order": "none"}, "notes_on_the_results": {"notes": ["ε∞ is 2.98 and ε₀ is 10.3, and 1/ε∞ − 1/ε₀, as a mean over directions, is 0.233. The longitudinal polar modes that screen most lie between 7 and 42 meV. One mean stands for them only roughly.", "Electrons, at the zone-boundary point k = (0, 1, 0): the conductivity mass is 1.3, and α uses ⟨√m⟩² = 1.3. Summed over the polar modes, α is 5.95, and with a mean phonon of 30 meV the length √(ħ/2mω) is 10.0 Å. The polaron is bound by 198 meV, and its mass is 8.2. The polaron's binding and mass count as no value, since so strongly coupled a carrier may well trap itself and hop, which a large polaron's model doesn't describe.", "Holes, at the zone-boundary point k = (0, 1, 0): the conductivity mass is 2.5, and α uses ⟨√m⟩² = 2.5. Summed over the polar modes, α is 8.27, and with a mean phonon of 30 meV the length √(ħ/2mω) is 7.1 Å. The polaron is bound by 305 meV, and its mass is 100. The polaron's binding and mass count as no value, since so strongly coupled a carrier may well trap itself and hop, which a large polaron's model doesn't describe."]}, "run_times": {"this_property": ["r²SCAN DFPT Γ-point phonons, permittivity and Born charges with their ground state (8 atoms, 128 k-points, further k-points of its own for the field's response): 16 s on 16 vCPUs (AMD EPYC).", "r²SCAN single point with band energies (8 atoms, 72 k-points, bands at 56 k-points): 11 s on 4 vCPUs (AMD EPYC).", "Together these used 5.0 vCPU-minutes."]}}